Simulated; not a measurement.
{"formula": "BS2", "space_group": "P2_1/c", "property": "band gap under pressure", "method": {"name": "r²SCAN+rVV10, from cells of slightly less and more volume with the shape and atoms relaxed, at 0 K", "program": "dft", "known_error": "In our tests of r²SCAN on nine mostly stiff crystals without moments, the gap's dE/d ln V was on average 1.0 eV from the measured one and its dE/dP 7 meV per GPa, though a soft crystal's error per GPa can be many times that."}, "notes": ["Its molecules, chains or layers are only weakly bound to one another, so the modulus, and any slope per GPa, is rough.", "The remaining notes are on the crystal's structure and ground state.", "The gap in r²SCAN+rVV10 is typically 20 to 30% too narrow, by our tests."], "caution": "Some of these results are doubtful; see the notes after them.", "values": {"gap_slope_with_pressure_meV_per_GPa": -124, "gap_slope_with_log_volume_eV": 1.71, "least_direct_gap_slope_with_log_volume_eV": 0.81, "hydrostatic_bulk_modulus_GPa": 13.7}, "structure": {"cell": {"a": 6.805, "b": 10.544, "c": 7.682, "beta": 117.67}, "sites": [["B", "4e", 0.02, 0.1344, 0.2516], ["B", "4e", 0.1728, 0.6334, 0.7655], ["S", "4e", 0.0832, 0.1977, 0.759], ["S", "4e", 0.2451, 0.5857, 0.2752], ["S", "4e", 0.245, 0.0329, 0.2728], ["S", "4e", 0.3886, 0.7393, 0.7845]], "relaxed_in": "r²SCAN+rVV10", "starting_structure": "a calculated one from the Materials Cloud three-dimensional crystals database, as copied in the data set Massive Atomic Diversity"}, "ground_state": {"method": "r²SCAN+rVV10", "program": "dft", "energy_above_hull_meV_per_atom": 0, "band_gap_eV": 2.62, "magnetic_order": "none"}, "notes_on_the_results": {"notes": ["With 2% less and more volume (steps of 0.02 in ln V), and the shape and atoms relaxed, the pressure changes by +0.30 and −0.25 GPa, which is a bulk modulus of 13.7 GPa. Each 1% of volume changes a by 0.36%, b by 0.09% and c by 0.54%, and the angles too.", "The r²SCAN+rVV10 gap changes by −35 meV when squeezed and by +33 meV when stretched, so dE/d ln V is 1.71 eV and dE/dP is −124.1 meV per GPa.", "The least direct gap changes by −16 meV when squeezed and by +16 meV when stretched, so its dE/d ln V is 0.81 eV and its dE/dP is −58.6 meV per GPa.", "A slope of under 1 eV in the volume is within the method's error, so even its sign is unsure."]}, "run_times": {"this_property": ["r²SCAN+rVV10 relaxation in a fixed cell, 9 runs (24 atoms, 90 k-points): from 23 s (1 step) to 99 s (6 steps) on 16 vCPUs, summing to 7.9 min.", "r²SCAN+rVV10 single point with band energies, 3 runs (24 atoms, 24 k-points): from 10 s (bands at 36 k-points) to 14 s (bands at 30 k-points) on 16 vCPUs, summing to 35 s.", "Together these used 2.3 vCPU-hours."]}}